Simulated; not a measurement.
{"step": "H2O* → OH* + H*", "covered_by": "CO*, 10 in the cell, or 9.9 a nm²", "face": "Rh(111)", "about": "Part of a network of reactions for the thermal atomic layer deposition of Rh on itself. The slab was cut from the crystal at rev-vdW-DF2's lattice (a = 3.811 Å), and is 6.6 Å thick, with its lowest 50% of atoms held. In rev-vdW-DF2's tests of this slab with Cl, CO and an adatom, a finer k-mesh than the energies' moved an energy of adsorption by up to 0.01 eV (0.6%), a wider cell (where the site was the same) by 0.04 eV (2.1%), and more held layers by 0.06 eV (3.0%), where the percentages are of those energies' mean size. The clean slab has no moment in rev-vdW-DF2, but r²SCAN+rVV10 has a magnetic state that is 3 meV an atom lower, which isn't used.", "method": "Plane-wave PAW DFT in our DFT code. rev-vdW-DF2 made the structures and vibrations, from starts that learned potentials proposed, and r²SCAN+rVV10, optB88-vdW and RPBE are single points on those structures. optB88-vdW is close kin to rev-vdW-DF2, so their agreement shows little. RPBE has no dispersion, so it binds large fragments too weakly, to the slab and to each other. A star marks what is adsorbed. Energies are electronic, with no zero-point energy unless they say so. PET-MAD ran with D3 dispersion. The slab is Rh64, with its lowest 32 atoms held, in a cell of 1.01 nm² by 22.5 Å, with a dipole correction. Its k-mesh is 2×2 shifted for structures and 3×3 shifted for energies, which are extrapolated from a Gaussian smearing of 0.2 eV. Each energy had a search for lower electronic states. rev-vdW-DF2's also tested for a magnet, and the other methods have spin only where it found one. In a bond or a structure the slab's atoms are marked (s) and the layer's (l), and z is from the slab's highest atom under the layer alone. Atoms count as bonded within 1.22 times the sum of their covalent radii plus 0.1 Å, and hollows of different stacking aren't told apart. Wavenumbers are with the slab held still, so by the reduced mass the stretch of a bond to one of its atoms is too low, by up to about half where that atom is much the lighter. The layer is held still too, so the stretch of a heavy atom's bond to one of its light atoms can be several times too low. The layer's copies are spectators, and whatever the equation names is added to them. Every structure has that same count, which stay whole on the slab but are arranged anew, and its energy is taken against the layer alone, as its own search arranged it, which needn't be the lowest way. What is added can squeeze the spectators into the rest of a small cell, which can cost more than on a wide face at this coverage. Only a metal atom that is added, bare or in a complex, may bond to spectators, and not if one of its ligands is their like. Any other bond to one counts as another species, and so as another step. Whether such a layer would form, or last at a process's temperature, isn't tested here. Each reactant and product is at its lowest found, in a cell of its own with the whole layer.", "the_layer_alone_in_rev-vdW-DF2": {"copies_by_their_bonds": {"C to 3 Rh": 6, "C to 2 Rh": 2, "C to 1 Rh": 2}}, "search": "The learned potential PET-MAD began 18 scans and 40 guesses with the bonds half made, tried tops in 112 further arrangements of the spectators, and refined the lowest. DFT tried 3 of its lowest paths, and a lower one may exist. Moves between sites, of the spectators too, are taken to be faster than the step.", "known_errors": ["Against 15 barriers of small molecules on Ru, Rh, Ir and NiAl, derived from measurements (three are those of functionals that match molecular beams, one of them RPBE), the mean absolute error was 0.41 eV (46% of the mean size) in rev-vdW-DF2, 0.50 (55%) in r²SCAN+rVV10, 0.35 (39%) in optB88-vdW and 0.16 (18%) in RPBE. On average rev-vdW-DF2 put the 7 from the gas 0.56 eV (77%) too low, the 5 splittings on the surface 0.29 eV (31%) too low and the 3 recombinations 0.28 eV (22%) too high. In rev-vdW-DF2, 29 differences between them of over 0.2 eV (0.87 on average) were 58% off, and 86% had the right sign. So rev-vdW-DF2 missed our pass mark (0.2 eV and 25%, with differences under 50% off and 85% right in sign). RPBE met it. Trends between faces are barely tested. No measured case had a halogen, a precursor or a large ligand, or was on Mo or a silicide.", "That check is of clean faces. Among spectators only two values were checked, water's binding among O on Ru and CO's barrier to burning among O on Rh (with 0.44 of a layer, against the measured 0.5), and the mean absolute error was 0.18 eV (20% of the mean size) in rev-vdW-DF2, 0.33 (37%) in r²SCAN+rVV10, 0.18 (21%) in optB88-vdW and 0.27 (30%) in RPBE. These are too few for a pass.", "A lower arrangement may exist. A fragment that is no step's reactant has seldom had such a start.", "Of 161 random states and tops on covered faces, a search twice as long from another seed found one lower by over 0.1 eV for 29 (18%), by 1.12 eV at most, and only a higher one for 25. It found one for 1 of the 2 that had none.", "In 14 random cases with no spin in the narrower cells, VASP's r²SCAN+rVV10 gave the saddles' heights over their two ends within 0.008 eV of this program's on average (1.0% of their mean size), and 0.04 eV at worst."], "outcome": "The top is a saddle that was converged on DFT's forces, with a negative curvature along its mode. DFT relaxations from its two sides gave the structures before and after it. Those could stop at 0.05 eV/Å, so either may be a shelf and no true minimum.", "top_above_the_reactants_eV": {"covered": {"rev-vdW-DF2": 1.49, "r²SCAN+rVV10": 1.59, "optB88-vdW": 1.52, "RPBE": 1.58, "range": "0.10 eV, 6% of their mean size (0.10 eV without RPBE)"}, "clean": {"rev-vdW-DF2": 0.92, "r²SCAN+rVV10": 0.97, "optB88-vdW": 0.95, "RPBE": 1.01}}, "top_above_the_free_molecule_eV": {"covered": {"rev-vdW-DF2": 0.71, "r²SCAN+rVV10": 0.57, "optB88-vdW": 0.72, "RPBE": 1.6, "range": "1.03 eV, 114% of their mean size (0.15 eV without RPBE)", "signs": "agree"}, "clean": {"rev-vdW-DF2": 0.41, "r²SCAN+rVV10": 0.32, "optB88-vdW": 0.44, "RPBE": 0.93}}, "top_above_the_products_eV": {"covered": {"rev-vdW-DF2": 0.7, "r²SCAN+rVV10": 0.97, "optB88-vdW": 0.78, "RPBE": 0.74, "range": "0.27 eV, 34% of their mean size (0.27 eV without RPBE)"}, "clean": {"rev-vdW-DF2": 0.95, "r²SCAN+rVV10": 1.14, "optB88-vdW": 0.94, "RPBE": 0.77}}, "reaction_energy_eV": {"covered": {"rev-vdW-DF2": 0.79, "r²SCAN+rVV10": 0.62, "optB88-vdW": 0.74, "RPBE": 0.83, "range": "0.21 eV, 28% of their mean size (0.17 eV without RPBE)", "signs": "agree"}, "clean": {"rev-vdW-DF2": -0.03, "r²SCAN+rVV10": -0.17, "optB88-vdW": 0.01, "RPBE": 0.24}}, "rise_of_the_top_from_the_clean_face_eV": {"rev-vdW-DF2": 0.3, "r²SCAN+rVV10": 0.24, "optB88-vdW": 0.28, "RPBE": 0.67, "range": "0.43 eV, 115% of their mean size (0.06 eV without RPBE)", "signs": "agree"}, "rates": {"about": "By transition-state theory, at kT/h over the highest in free energy of the top and the two sides, with no tunnelling, diffusion or count of equivalent paths. Where two fragments meet, a constant is per site, and is to be multiplied by both coverages. The adsorbate's atoms vibrate harmonically on a rigid slab, with imaginary modes and those under 50 cm⁻¹ raised to that, which understates the entropy of what is loosely bound. They leave out the layer's own vibrations and the entropy of its arrangements.", "°C": [200, 300, 400], "forward": {"rev-vdW-DF2_zero_point_change_to_the_top_eV": -0.23, "rev-vdW-DF2_prefactor_over_the_top_at_300_°C_per_s": "6.8e+12", "log10_rate_constant_per_s": {"rev-vdW-DF2": [-0.7, 1.8, 3.5], "r²SCAN+rVV10": [-1.7, 0.9, 2.7], "optB88-vdW": [-1.0, 1.5, 3.2], "RPBE": [-1.6, 1.0, 2.8], "range": [1.0, 0.9, 0.8], "range_without_RPBE": [1.0, 0.9, 0.8]}}, "backward": {"rev-vdW-DF2_zero_point_change_to_the_top_eV": -0.07, "rev-vdW-DF2_prefactor_over_the_top_at_300_°C_per_s": "1.7e+13", "log10_rate_constant_per_s": {"rev-vdW-DF2": [6.5, 7.7, 8.6], "r²SCAN+rVV10": [3.6, 5.3, 6.6], "optB88-vdW": [5.6, 7.0, 8.0], "RPBE": [6.0, 7.3, 8.2], "range": [2.9, 2.4, 2.0], "range_without_RPBE": [2.9, 2.4, 2.0]}}, "from_the_gas": {"about": "Of an ideal gas that is trapped at every collision, and then either leaves or takes this step, on 15 sites a nm². It assumes a free way to where the path begins, which may be a ready hole in the layer, so the real chance may be orders of magnitude lower.", "collisions_per_site_and_s_at_10_Pa": [19000.0, 17000.0, 16000.0], "log10_chance_per_collision_if_the_way_in_is_free": {"rev-vdW-DF2": [-9.3, -8.1, -7.3], "r²SCAN+rVV10": [-7.8, -6.9, -6.2], "optB88-vdW": [-9.3, -8.2, -7.3], "RPBE": [-18.8, -16.0, -13.9], "range": [11.0, 9.1, 7.7], "range_without_RPBE": [1.5, 1.3, 1.1]}}}, "in_rev-vdW-DF2": {"apart": {"H2O*": "O to 1 Rh", "H*": "H to 3 Rh", "OH*": "O to 3 Rh"}, "along_the_path": {"before": {"eV_against_the_top_on_the_structures_mesh": -1.44, "parting_O1–H3_Å": 0.98, "bonded": "O to 1 Rh"}, "top": {"eV_against_the_top_on_the_structures_mesh": 0.0, "parting_O1–H3_Å": 1.59, "bonded": "O to 1 Rh; H to 2 Rh"}, "after": {"eV_against_the_top_on_the_structures_mesh": -0.45, "parting_O1–H3_Å": 3.25, "bonded": "O to 1 Rh; H to 3 Rh"}}, "at_the_top": {"bonds_to_the_slab_Å": {"O1–Rh(s)": [2.04], "H3–Rh(s)": [1.81, 1.97]}, "own_bonds_Å": {"O1–H2": 0.98}, "bader_charge_e": -0.23, "bader_charges_e": {"O1": -0.91, "H2": 0.56, "H3": 0.12}, "work_function_eV": {"the_layer_alone": 7.07, "with_it": 6.92}, "wavenumbers_cm-1": "886i 186 223 289 454 599 821 898 3570", "to_the_nearest_spectators_Å": ["H2–O(l) 2.33", "H2–O(l) 2.56", "O1–C(l) 2.90"], "structure_Å": "O1 0.00 0.00 1.83; H2 -0.58 0.65 2.28; H3 1.10 0.86 1.08; Rh(s) -0.34 -0.09 -0.18; Rh(s) 1.01 2.22 -0.11; Rh(s) 2.34 -0.09 -0.13; O(l) -0.34 2.96 2.47; O(l) -3.00 1.43 2.52; C(l) 2.32 -1.66 1.30"}}, "run_times": ["a search for a fragment's layers with the learned potential PET-MAD (104 atoms): 1,546 s on 16 vCPUs (AMD EPYC).", "anneals by molecular dynamics, and relaxations with a learned potential, and not DFT (84 atoms): 80 s on one shared H100.", "relaxations with a learned potential, and not DFT (84 atoms): 2 s on one shared H100.", "rev-vdW-DF2 relaxation of a slab in our DFT code, 4 runs (84 atoms): 51 to 101 s each on 16 vCPUs (AMD EPYC).", "rev-vdW-DF2 single point on a slab in our DFT code, with a search for lower electronic states, 4 runs (84 to 87 atoms): 41 to 485 s each on 16 vCPUs (AMD EPYC, Intel Xeon).", "a search for a fragment's poses with the learned potential PET-MAD (67 atoms): 63 s on 16 vCPUs (AMD EPYC).", "a search for a step's saddles with the learned potential PET-MAD, 2 runs (67 to 87 atoms): 324 to 1,680 s each on 16 vCPUs (AMD EPYC, Intel Xeon).", "a search for a fragment's poses among spectators with the learned potential PET-MAD (87 atoms): 222 s on 16 vCPUs (Intel Xeon).", "rev-vdW-DF2 search for a saddle and its ends in our DFT code, with the learned potential PET-MAD choosing the steps (87 atoms): 1,147 s on 16 vCPUs (Intel Xeon).", "r²SCAN+rVV10 single point on a slab in our DFT code, with a search for lower electronic states, 2 runs (84 to 87 atoms): 127 to 199 s each on 16 vCPUs (AMD EPYC).", "optB88-vdW single point on a slab in our DFT code, with a search for lower electronic states, 2 runs (84 to 87 atoms): 64 to 145 s each on 16 vCPUs (AMD EPYC, Intel Xeon).", "RPBE single point on a slab in our DFT code, with a search for lower electronic states, 2 runs (84 to 87 atoms): 76 to 85 s each on 16 vCPUs (Intel Xeon).", "rev-vdW-DF2 force constants of an adsorbate by finite differences in our DFT code (87 atoms): 204 s on 16 vCPUs (AMD EPYC)."]}